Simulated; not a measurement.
{"formula": "AgCuZnSnTe4", "space_group": "I-4", "property": "point defect", "of": {"defect": "Cu vacancy"}, "method": {"name": "r²SCAN+rVV10 supercell at one k-point, searched from several starting structures in PBEsol, corrected for its size, and set against HSE06's band edges", "program": "VASP 6.6.1, with our DFT code for the band edges and the permittivity, and pydefect 0.10.1 for the correction", "known_error": "This sort of defect wasn't checked systematically, but donors' levels deeper than 0.1 eV were 0.4 eV from measured ones on average, and anion vacancies' 0.6 eV; formation energies were 0.5 eV off for Schottky and Frenkel pairs, nearly all in halides, and a like calculation of neutral oxygen vacancies was 0.8 eV off; those tests had no host whose gap r²SCAN closes."}, "notes": ["Charges from +1 to −1 were calculated, in a supercell of 48 atoms whose images lie 11.6 Å apart. There, at one mean-value k-point, away from Γ, VASP relaxed six defect structures with PBEsol, and then, with r²SCAN+rVV10, the best at each charge that the defect held. A relaxation stops, often at its first step in the second functional, once it is predicted to gain under 4 meV more in the first or 8 meV in the second, and that gain is counted. One that runs out of steps may have up to 50 meV left. The size correction (after Kumagai and Oba) uses a static permittivity of 10.8 to 11.4 by axis, from our DFT code's perturbation theory with r²SCAN. That functional gives this crystal next to no gap, so the permittivity is a rough one, from a coarse k-mesh that avoids the points of high symmetry, and with the response to a field in HSE06.", "The remaining notes are on the crystal's structure and ground state.", "r²SCAN+rVV10 puts Cu's and Ag's filled d levels too high, so such a compound's gap is typically 0.6 to 1.1 eV too narrow, and can close."], "caution": "Some of these results are doubtful; see the notes after them.", "values": {"host_band_gap_eV": 0.44, "stable_charges": [0, -1], "transition_levels": [{"charges": "0/-1", "above_valence_band_eV": 0.06, "below_conduction_band_eV": 0.38, "kind": "shallow acceptor"}], "formation_energy_with_fermi_level_at_valence_band_top_eV": {"0": 0.44, "-1": 0.49}, "formation_energy_with_fermi_level_in_mid_gap_eV": 0.28, "growth_for_these_energies": {"favours_the_defect": "most", "chemical_potentials_from_elements_at_0_K_eV": {"Cu": -0.16}, "in_equilibrium_with": ["the phases into which the crystal would decompose, in its place", "elemental Te", "solid Ag₂Te from the Materials Project", "solid AgSnTe₂ (structure by analogy)", "solid Cu₅Sn₂Te₇ from the Materials Project"]}}, "structure": {"cell": {"a": 6.198, "c": 12.423}, "sites": [["Ag", "2a", 0, 0, 0], ["Cu", "2b", 0, 0, 0.5], ["Zn", "2c", 0, 0.5, 0.25], ["Sn", "2d", 0, 0.5, 0.75], ["Te", "8g", 0.2263, 0.2468, 0.3807]], "relaxed_in": "r²SCAN+rVV10", "starting_structure": "a calculated one from the Open Quantum Materials Database"}, "ground_state": {"method": "r²SCAN+rVV10", "program": "our DFT code", "energy_above_hull_meV_per_atom": 26, "magnetic_order": "none"}, "notes_on_the_results": {"notes": ["Aligned by the mean electrostatic potential, HSE06's valence-band top lies 0.34 eV below r²SCAN+rVV10's, and its conduction-band bottom 0.12 eV above r²SCAN+rVV10's, whose bands overlap by 0.03 eV with the supercell's settings. Since its bands meet or nearly do, r²SCAN+rVV10's edges needn't be the same states as HSE06's, so whatever rests on them is rough. Spin–orbit coupling is left out, and may narrow that gap by up to a few tenths of an eV. Unless it is said below, a deep level stays put while those edges move, so its depth changes by that edge's shift.", "The level (0/−1) is shallow: no deeper state of its hole was found by a search that began in PBEsol, and a hydrogen-like model with a calculated band mass of 0.54 free-electron masses binds it by roughly 0.059 eV.", "At a charge of −1, its 4 nearest Te (at first 2.55 Å away) move about 0.15 Å inwards.", "These energies put the crystal 26 meV per atom above its competing phases of other formulas, which is within the functional's error, so it is taken as level with them, which narrows the chemical potentials' range or fixes them.", "With so narrow a gap in r²SCAN the bands are far from parabolic, so the band mass is rough, and so is a shallow level's depth."]}, "run_times": {"this_property": ["Our DFT code, r²SCAN single point, 2 runs (8 atoms): 9 s (36 k-points) and 49 s (432 k-points) on 4 vCPUs (Intel Xeon).", "Our DFT code, r²SCAN single point with band energies, 3 runs (8 atoms): from 30 s (75 k-points, bands at 4 k-points) to 54 s (200 k-points, bands at 143 k-points) on 4 vCPUs, summing to 1.9 min.", "Our DFT code, r²SCAN single point with band energies (8 atoms, 200 k-points, bands at 476 k-points): 4 s on one H100 GPU.", "Our DFT code, HSE06 single point with band energies, 2 runs (8 atoms, 75 k-points): 65 s (bands at 3 k-points) and 1.9 min (bands at 2 k-points) on 16 vCPUs (AMD EPYC).", "Our DFT code, HSE06 single point (8 atoms, 75 k-points): 60 s on 16 vCPUs (Intel Xeon 6975P-C).", "Our DFT code, r²SCAN DFPT permittivity and Born charges with their ground state, stopped by an error (8 atoms, 32 k-points): 11 s on 16 vCPUs (AMD EPYC).", "Our DFT code, HSE06 DFPT permittivity and Born charges with their ground state (8 atoms, 32 k-points): 26 min on 16 vCPUs (Intel Xeon 6975P-C).", "Our DFT code, r²SCAN DFPT Γ-point phonons with their ground state (8 atoms, 32 k-points): 63 min on 4 vCPUs (Intel Xeon 6975P-C).", "pydefect, finite-size charge corrections, 5 runs: 2 to 3 s each on 4 vCPUs, summing to 13 s.", "Its runs, timed or not, include those on the perfect crystal, and any on an element, but not those behind its hull of competing phases."]}}